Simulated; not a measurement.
{"formula": "TiMo3Fe8", "space_group": "P3m1", "property": "Bader charges", "method": {"name": "r²SCAN, with Bader's analysis of the density", "program": "our DFT code", "known_error": "In our tests on over 100 crystals, our DFT code's and VASP's mean charges of an element differed by 0.01 e in the median, and by about 0.3 e at most, in perchlorates, where our DFT code's match a calculation with all the electrons."}, "notes": ["Sites are numbered by element in the order of the structure's list, and are given only where an element's atoms differ by 0.05 e or more.", "A Bader charge is not an oxidation state: in a salt it's usually smaller, and in an alloy it also counts how the atoms share the space.", "Our own script averages the atoms' charges, and gives any maximum of the density on a bond between two like atoms of a non-metal or metalloid to those atoms.", "Electrons between the atoms, as in an electride, count as an atom's unless the density has a maximum there.", "The remaining notes are on the crystal's structure and ground state.", "r²SCAN puts the magnetic metals Cr, Fe and Co too low in energy beside many of their compounds, so one that has been made can seem unstable, most of all where that element is among its competing phases.", "r²SCAN can give a metal moments that are too large, or that the real one lacks, and can choose the wrong order."], "structure": {"cell": {"a": 4.811, "c": 7.844}, "sites": [["Ti", "1a", 0, 0, 0], ["Mo", "1a", 0, 0, 0.3853], ["Mo", "1b", "1/3", "2/3", 0.4996], ["Mo", "1b", "1/3", "2/3", 0.8751], ["Fe", "1c", "2/3", "1/3", 0.4385], ["Fe", "1c", "2/3", "1/3", 0.9383], ["Fe", "3d", 0.4974, 0.5026, 0.1892], ["Fe", "3d", 0.8359, 0.1641, 0.6894]], "relaxed_in": "r²SCAN", "starting_structure": "a calculated one from the Alexandria database"}, "values": {"mean_charges_e": {"Ti": 1.4, "Mo": 0.21, "Fe": -0.25}, "charges_of_unlike_sites_e": {"Mo1": 0.24, "Mo2": 0.31, "Mo3": 0.08, "Fe1": -0.17, "Fe2": -0.35, "Fe3": -0.29, "Fe4": -0.21}, "mean_basin_volumes_Å3": {"Ti": 10.1, "Mo": 16.3, "Fe": 12.3}}, "ground_state": {"method": "r²SCAN", "program": "our DFT code", "energy_above_hull_meV_per_atom": 130, "magnetic_order": "ferromagnetic"}, "run_times": {"this_property": ["Our DFT code, r²SCAN single point with Bader charges (12 atoms, 800 k-points, spin-polarised): 60 s on 16 vCPUs (AMD EPYC)."]}}